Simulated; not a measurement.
{"material": "amorphous Si₈₄Ti₁₆ oxide", "family": "silicate glasses and oxynitrides", "design": {"base": "Si", "second": "Ti", "second_percent": 16, "third": null, "third_percent": 0, "fourth": null, "fourth_percent": 0, "nitrogen": 0}, "nominal_atomic_percent": {"O": 66.67, "Si": 28.0, "Ti": 5.33}, "method": "The learned potential PET-MAD-S 1.6 cooled 6 melts of about 100 atoms (starting temperature 4100 to 4500 K) at 90 to 98 K/ps, with its pressure corrected to DFT's, to 45% of their starting temperature, and then to 300 K in a few ps. r²SCAN+rVV10 then relaxed each glass's atoms and volume at 0 K. Springs kept the hot anions from pairing. So fast a quench leaves more disorder than a real glass has, and the composition may really crystallise or unmix. VASP then calculated the cells in r²SCAN+rVV10 at one k-point, without spin. A cell counts as relaxed if no force is over 0.15 eV/Å. A learned potential proposes how the ions follow a strain or a field, and directions in which it slides are pinned. That can leave one cell's modulus a fifth too high. The moduli are Voigt's averages, an upper bound. Neighbours are counted within 1.32 times the cation's usual distance to its three nearest anions, and their means are over the cations. The mean bond length averages each kind of bond's median. The formation energy is from the elements' crystals and molecules, whose runs had their own cutoff and k-meshes, with no correction. The electrons' responses are plain r²SCAN's. The spectrum is of independent electrons on a finer mesh, with the empty bands raised by HSE06's shift. Tauc's line is fitted where α is 30,000 to 100,000 per cm, and no gap is given where it ends well below the cells' lowest transitions. The index is at 633 nm, from ε∞ in a finite field, with that spectrum's dispersion.", "check_against_measurements": {"summary": "Against measurements on dense films and bulk glasses of oxides and oxynitrides, this method's mean error, and its root-mean-square error in a change, were: density 1% low and 5% (45 cases); Young's modulus 18% low and 21% (29 cases); index 1% high and 3% (34 cases); dielectric constant κ 3% low and 37% (76 cases); Tauc gap 13% low and 23% (31 cases, and 1 with no value). Over amorphous materials of all sorts, they were 1% high and 2% for 50 bond lengths, and 1% high and 13% for 53 coordination numbers. No formation energy or thermal conductivity was compared.", "properties": {"density": {"bar": "met", "least_change_taken_as_resolved": "12%"}, "Young's modulus": {"bar": "missed, with an error in a change of 21% (23% among films), against a bar of 11% and 64% for predicting no change", "least_change_taken_as_resolved": "26%"}, "refractive index": {"bar": "missed, with an error in a change of 4.1% among films, against a bar of 3.5% and 19% for predicting no change", "least_change_taken_as_resolved": "7%"}, "dielectric constant κ": {"bar": "missed, with an error in a change of 37% (45% among films), against a bar of 15% and 90% for predicting no change", "least_change_taken_as_resolved": "57%"}, "Tauc gap": {"bar": "missed, with an error in a change of 23%, against a bar of 9% and 39% for predicting no change", "least_change_taken_as_resolved": "26%"}, "mean bond length": {"bar": "missed, with an error in a change of 2.7% among films, against a bar of 2% and 22% for predicting no change", "least_change_taken_as_resolved": "4%"}, "mean coordination number": {"bar": "missed, with an error in a change of 13% (15% among films), against a bar of 10% and 69% for predicting no change", "least_change_taken_as_resolved": "17%"}}}, "density_g_per_cm3": {"mean": 2.377, "standard_error": 0.025, "cells": 6}, "youngs_modulus_gpa": {"mean": 61.87, "standard_error": 2.241, "cells": 6}, "refractive_index": {"mean": 1.555, "standard_error": 0.01, "cells": 4}, "static_dielectric_constant": {"mean": 4.524, "standard_error": 0.114, "cells": 4}, "tauc_gap_ev": {"mean": 5.444, "standard_error": 0.129, "cells": 4}, "mean_coordination": {"mean": 4.035, "standard_error": 0.014, "cells": 6}, "mean_bond_length_angstrom": {"mean": 1.652, "standard_error": 0.001, "cells": 6}, "formation_energy_ev_per_atom": {"mean": -3.011, "standard_error": 0.006, "cells": 6}, "reuss_lower_bound_on_youngs_modulus_gpa": 55.357, "neighbours": {"O": {"Si": {"number": 1.68, "median_distance_angstrom": 1.619}, "Ti": {"number": 0.338, "median_distance_angstrom": 1.817}}, "Si": {"O": {"number": 4.0, "median_distance_angstrom": 1.619}}, "Ti": {"O": {"number": 4.219, "median_distance_angstrom": 1.817}}}, "spectrum": {"note": "Near and below the gap it includes the defect states that so fast a quench leaves.", "photon_energy_ev": [4.4, 4.9, 5.4, 5.9, 6.4, 6.9, 7.4, 7.9, 8.4], "epsilon_2": [0.0, 0.0, 0.013, 0.27, 0.915, 0.945, 1.053, 1.045, 0.944]}, "notes_on_the_results": {"remarks": ["HSE06's highest filled and lowest empty levels at Γ, which may be a defect's, lie 5.80, 5.36, 5.75, 4.73 eV apart in the cells. It puts the six levels on each side of the gap 1.36 eV further apart, on average, than r²SCAN does.", "Tauc's line is fitted to the cells' mean r²SCAN spectrum of independent electrons, raised by that much, where α is 30,000 to 100,000 cm⁻¹. α first reaches 10,000 cm⁻¹ at 5.60 eV and 100,000 cm⁻¹ at 6.10 eV.", "The cells' own indices are 1.529, 1.555, 1.558, 1.576, and those cells' mean density is 2.372 g/cm³."]}, "run_times": ["melt and quench on the learned potential PET-MAD-S 1.6 (with VASP's single points, to correct its pressure), 6 runs (99 to 102 atoms): 3,341 to 6,686 s each on 4 vCPUs (AMD EPYC, Intel Xeon).", "r²SCAN+rVV10 relaxation in VASP, 6 runs (99 to 102 atoms): 630 to 1,566 s each on 16 vCPUs (AMD EPYC, Intel Xeon).", "r²SCAN response to a field in VASP, 4 runs (99 to 102 atoms): 742 to 2,095 s each on 16 vCPUs (AMD EPYC, Intel Xeon).", "r²SCAN+rVV10 force constants in VASP, 4 runs (99 to 102 atoms): 729 to 993 s each on 16 vCPUs (AMD EPYC).", "r²SCAN+rVV10 elastic constants in VASP, 6 runs (99 to 102 atoms): 764 to 2,666 s each on 16 vCPUs (AMD EPYC, Intel Xeon).", "HSE06 levels in VASP, 4 runs (99 to 102 atoms): 142 to 205 s each on 16 vCPUs (AMD EPYC, Intel Xeon).", "r²SCAN optical spectrum in VASP, 4 runs (99 to 102 atoms): 372 to 1,116 s each on 16 vCPUs (AMD EPYC, Intel Xeon).", "r²SCAN response to a field in VASP (again, by damped steps, as the Born charges had missed their sum rule), 2 runs (99 to 102 atoms): 2,540 to 3,065 s each on 16 vCPUs (AMD EPYC)."]}